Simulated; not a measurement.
{"formula": "SBr3Cl", "space_group": "Pmn2_1", "property": "spin–orbit splittings at the band edges", "method": {"name": "r²SCAN with spin–orbit coupling", "program": "dft", "known_error": "In our tests on 11 semiconductors with no atom heavier than tellurium, r²SCAN's split-off energies were typically 5% under the measured ones (in Carrier and Wei, arXiv:cond-mat/0403409), while its gaps are usually too narrow, and its spin splittings have had only one test against measurement (Sakano et al., arXiv:1205.3005)."}, "notes": ["The bands, and so the gap, were made self-consistent with spin–orbit coupling, with no atom moved.", "Coordinates of k are in the reciprocal axes of the conventional cell.", "The remaining notes are on the crystal's structure and ground state.", "The gap of a halide in r²SCAN+rVV10 is typically 25 to 35% too narrow, by our tests."], "caution": "The crystal's structure or ground state is in some doubt; see the notes after the results.", "values": {"r²SCAN_gap_without_the_coupling_eV": 2.27, "r²SCAN_gap_with_the_coupling_eV": 2.2, "valence_top_at": "near k = (0.5, 0.5, 0.46)", "conduction_bottom_at": "near k = (0.38, 0.42, 0)", "valence_spin_splitting_meV": 15, "valence_spin_splitting_coefficient_α_eV_Å": 0.28, "conduction_spin_splitting_meV": 70, "conduction_spin_splitting_coefficient_α_eV_Å": 0.06}, "structure": {"cell": {"a": 7.741, "b": 8.243, "c": 4.969}, "sites": [["S", "2a", 0, 0.1843, 0], ["Br", "2a", 0, 0.8066, 0.1499], ["Br", "4b", 0.2317, 0.1928, 0.2952], ["Cl", "2a", 0, 0.4131, 0.8559]], "relaxed_in": "r²SCAN+rVV10", "starting_structure": "a calculated one from the Alexandria database"}, "ground_state": {"method": "r²SCAN+rVV10", "program": "dft", "energy_above_hull_meV_per_atom": 16, "magnetic_order": "none"}, "notes_on_the_results": {"notes": ["Without the coupling, neither edge is a threefold level that lies clear of the other bands, so no split-off energy is given.", "Spins at the valence edge: the band's two branches lie 15 meV apart. The edge lies 0.053 Å⁻¹ from the zone-boundary point k = (0.5, 0.5, 0.5), where time reversal makes them meet, and 5.4 meV higher than the band there. Near that point they part by 2αk, with a linear coefficient α of 0.28 eV Å along [0 0 1] and next to nothing across it. The two branches carry next to no spin.", "Spins at the conduction edge: the band's two branches lie 70 meV apart. The edge lies 0.120 Å⁻¹ from the zone-boundary point k = (0.5, 0.5, 0), where time reversal makes them meet, and 33 meV lower than the band there. Near that point they part by 2αk, with a linear coefficient α of 0.06 eV Å along [1 0 0], under 0.05 along [0 0 1], and next to nothing at right angles to both. The spins keep mostly to one axis, along [0 1 0]. Their component along it makes up 100% of their squared length, with each direction of k weighted by its splitting squared. But the spin–orbit field that splits the branches keeps less to one axis than the spins do, since they follow it more fully along some axes than along others. The field's share, which is the largest α² over the sum of α² along α's three principal axes, is 90%, and counts as the overall share. Rashba's pattern makes up 51% of the spins' squared length, with the same weights.", "The remaining notes are on the crystal's structure and ground state.", "The crystal's relaxation moved far from the starting structure.", "Another structure of this formula, one from Alexandria in space group Ama2, lies 15 meV per atom below the crystal."]}, "run_times": {"this_property": ["r²SCAN single point, 2 runs (10 atoms): 12 s (45 k-points) and 16 s (128 k-points) on 4 vCPUs (Intel Xeon).", "r²SCAN single point with band energies, 4 runs (10 atoms, 45 k-points): from 13 s (bands at 16 k-points) to 31 s (bands at 64 k-points) on 4 vCPUs (Intel Xeon), summing to 79 s.", "r²SCAN+SOC single point with band energies (10 atoms, 45 k-points, with a search for the band edges over many further k-points): 27 s on 16 vCPUs (Intel Xeon).", "Together these used 14 vCPU-minutes."]}}